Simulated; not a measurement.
{"formula": "K3Pr2ErTe6", "space_group": "C2/m", "property": "band gap", "method": {"name": "HSE06, without phonons or spin–orbit coupling, but for the values that name the coupling", "program": "our DFT code", "known_error": "In our tests on six semiconductors with 4f electrons in the core, HSE06's gap was narrower than the measured one, mostly an edge of absorption, by 0.35 eV on average and by up to 0.6."}, "notes": ["HSE06's band edges were sought on its k-mesh, at points where the ground state's bands lie at or near their edges, and where its own levels pointed to a narrower gap. So a place that symmetry doesn't fix is usually taken from those bands, and is only rough.", "Real 4f levels can lie within the gap, and absorb light below it.", "Coordinates of k are in the reciprocal axes of the conventional cell.", "The remaining notes are on the crystal's structure and ground state.", "Pr and Er are calculated as trivalent, with their 4f electrons held in the core, so those moments and levels are left out. Their PAW files are pslibrary's, regenerated with an added f projector that was set by agreement with VASP.", "The ground state's values with spin–orbit coupling are our DFT code's without it, plus the changes that VASP finds in r²SCAN, since our DFT code can't add it with our PAW files that hold 4f electrons in the core."], "caution": "The crystal's structure or ground state is in some doubt; see the notes after the results.", "structure": {"cell": {"a": 7.884, "b": 13.657, "c": 8.525, "beta": 107.99}, "sites": [["K", "2a", 0, 0, 0], ["K", "4g", 0, 0.3296, 0], ["Pr", "4h", 0, 0.1661, 0.5], ["Er", "2d", 0, 0.5, 0.5], ["Te", "4i", 0.2508, 0, 0.7172], ["Te", "8j", 0.2329, 0.3389, 0.7159]], "relaxed_in": "r²SCAN+rVV10", "starting_structure": "a calculated one from the Alexandria database"}, "values": {"band_gap_eV": 1.89, "gap_type": "indirect", "valence_top_at": "Γ", "conduction_bottom_at": "zone-boundary point k = (0, 1, 0)", "least_direct_gap_eV": 2.48, "least_direct_gap_at": "near k = (0, 0.84, 0)", "band_gap_with_spin_orbit_eV": 1.6, "least_direct_gap_with_spin_orbit_eV": 2.36}, "ground_state": {"method": "r²SCAN+rVV10", "program": "our DFT code", "energy_above_hull_meV_per_atom": 5, "band_gap_eV": 1.52, "band_gap_with_spin_orbit_eV": 1.23, "magnetic_order_without_4f_moments": "none"}, "notes_on_the_results": {"notes": ["The gap with spin–orbit coupling is HSE06's, less the 0.29 eV that the coupling takes from the gap in VASP's r²SCAN on this structure. That is only an estimate, and may be too wide, since VASP's band edges weren't searched for. The least direct gap with it is estimated in the same way. The coupling can't be added in our DFT code, since our PAW files with 4f electrons in the core are only scalar-relativistic.", "The remaining notes are on the crystal's structure and ground state.", "The ground state's band edges weren't searched for again with spin–orbit coupling, so its gap with that may be too wide."]}, "run_times": {"this_property": ["Our DFT code, HSE06 single point with band energies (12 atoms, 3×3×3 k-mesh, bands at 8 k-points): 8.3 min on 16 vCPUs (Intel Xeon)."]}}